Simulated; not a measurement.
{"formula": "CuTa2S6", "space_group": "C2/m", "property": "electric field gradients and quadrupole couplings", "method": {"name": "r²SCAN+rVV10", "program": "dft", "known_error": "In our tests on 74 crystals, none a known magnet or with a U, 83 quadrupole couplings lay typically 10% from the measured ones, but small ones can be far off, and in four salts with nearly degenerate d orbitals Fe's Mössbauer splittings were mostly 1.6 to 3 times too large."}, "notes": ["The gradients are for atoms at rest. Vzz is the tensor's principal value of largest size. A coupling is the size of eQVzz/h, for the isotope's tabulated quadrupole moment Q (Stone, IAEA, INDC(NDS)-0833, 2021). A site's number counts its element's sites in the structure's order.", "Spin–orbit coupling is left out, which can move the gradients at and beside Ta. In our tests it moved some heavy elements' by next to nothing, and Bi's in Bi₂Se₃ by over half.", "The gradients are those of the magnetic state, whose order, uneven filling of the orbitals or slight distortion can give a site a gradient or an asymmetry that the structure's symmetry forbids. Where it makes a site's atoms differ, the largest is given. An NQR line leaves out the hyperfine field of that order, which would split it."], "caution": "Some of these results are doubtful; see the notes after them.", "structure": {"cell": {"a": 11.985, "b": 3.276, "c": 10.026, "beta": 117.48}, "sites": [["Cu", "2a", 0, 0, 0], ["Ta", "4i", 0.3137, 0, 0.7068], ["S", "4i", 0.0123, 0, 0.2324], ["S", "4i", 0.214, 0, 0.1256], ["S", "4i", 0.3422, 0, 0.4636]], "relaxed_in": "r²SCAN+rVV10", "starting_structure": "a calculated one from the Alexandria database"}, "values": {"sites": {"Cu": {"Vzz_1e21_V_per_m2": 0.87, "asymmetry": 0.78, "Vzz_axis": "along b", "isotope": "63Cu", "quadrupole_coupling_size_MHz": 4.62, "highest_NQR_line_MHz": 2.53}, "Ta": {"Vzz_1e21_V_per_m2": -16.1, "asymmetry": 0.51, "isotope": "181Ta", "quadrupole_coupling_size_MHz": 1233, "highest_NQR_line_MHz": 257}, "S1": {"Vzz_1e21_V_per_m2": 6.56, "asymmetry": 0.54, "isotope": "33S", "quadrupole_coupling_size_MHz": 11.0, "highest_NQR_line_MHz": 5.77}, "S2": {"Vzz_1e21_V_per_m2": 5.66, "asymmetry": 0.42, "isotope": "33S", "quadrupole_coupling_size_MHz": 9.49, "highest_NQR_line_MHz": 4.88}, "S3": {"Vzz_1e21_V_per_m2": 1.81, "asymmetry": 0.24, "isotope": "33S", "quadrupole_coupling_size_MHz": 3.04, "highest_NQR_line_MHz": 1.53}}}, "ground_state": {"method": "r²SCAN+rVV10", "program": "dft", "energy_above_hull_meV_per_atom": 70, "magnetic_order": "antiferromagnetic"}, "notes_on_the_results": {"notes": ["By Löwdin's projections, Cu's d orbitals hold 9.56 electrons, and dxy + dx²−y² − (dxz + dyz)/2 − dz² is −0.28, with z along the axis of Vzz. These counts move charge from anions to cations, so they compare only between sites with like neighbours, and to about 0.03 electron. A positive imbalance makes Vzz more positive, but uneven p orbitals, which aren't counted, often outweigh it.", "At Ta, S1, S2 and S3, a coarser mesh of k-points may change the gradient by up to a quarter, or by 0.04 × 10²¹ V/m² where it is small.", "The remaining notes are on the crystal's structure and ground state.", "Only some starts reach its moments, and DFT often gives such a metal moments that the real one lacks, so this one's may not be real."]}, "run_times": {"this_property": ["r²SCAN+rVV10 single point with electric field gradients, 2 runs (18 atoms, spin-polarised): 79 s (288 k-points) and 2.6 min (540 k-points) on 16 vCPUs (AMD EPYC).", "r²SCAN+rVV10 single point (18 atoms, 320 k-points, spin-polarised): 2.2 min on 16 vCPUs (AMD EPYC).", "Together these used 98 vCPU-minutes."]}}